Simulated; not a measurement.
{"formula": "Hg6Si2O7", "space_group": "C2/m", "property": "self-trapping of a carrier as a small polaron", "of": {"carrier": "hole"}, "method": {"name": "r²SCAN supercell at one k-point, searched from several distortions in PBEsol, with the carrier's self-interaction avoided by taking its energy from an orbital of the distorted, neutral cell and its forces from a run with a twentieth of it", "program": "VASP 6.6.1, with our DFT code for the permittivities", "known_error": "In 34 cases in oxides and halides, of which only three were free holes, it agreed with measurement on whether a carrier traps itself."}, "notes": ["A starting distortion around a single atom was calculated for O and Hg, and for no other element. The valence-band top is mixed with Hg's 5d levels, which r²SCAN puts too high. That favours a free hole, so a hole that would trap itself may have been missed.", "Only a few of the crystal's bonds and sites were distorted, so a trap elsewhere isn't ruled out.", "The values leave out spin–orbit coupling.", "The remaining notes are on the crystal's structure and ground state.", "The gap in r²SCAN is typically 20 to 30% too narrow, by our tests."], "structure": {"cell": {"a": 11.818, "b": 7.634, "c": 6.1, "beta": 111.57}, "sites": [["Hg", "4i", 0.3853, 0, 0.9528], ["Hg", "8j", 0.116, 0.26, 0.5831], ["Si", "4i", 0.1474, 0, 0.1031], ["O", "2a", 0, 0, 0], ["O", "4i", 0.1944, 0, 0.8805], ["O", "8j", 0.1937, 0.1766, 0.262]], "relaxed_in": "r²SCAN", "starting_structure": "a measured one from the Crystallography Open Database"}, "values": {"trapping_energy_eV": 0.0}, "ground_state": {"method": "r²SCAN", "program": "our DFT code", "energy_above_hull_meV_per_atom": 0, "magnetic_order": "none"}, "notes_on_the_results": {"notes": ["The supercell has 60 atoms, and its images lie 9.8 Å apart. In that cell, at one mean-value k-point, away from Γ, VASP relaxed six starting distortions with PBEsol, in which none bound the hole, and then the likeliest of them with r²SCAN. In r²SCAN, at that k-point, the undistorted cell's highest filled orbital is 52% on Hg and 48% on O, counting only what lies within spheres about the atoms.", "No self-trapped hole was found. From the likeliest starting structure it spread too far to count as localised in both functionals, even when the forces that it exerts on the atoms were artificially increased. So the trapping energy is given as 0. A large polaron, wider than the cell, isn't ruled out."]}, "run_times": {"this_property": ["Our DFT code, r²SCAN single point, 2 runs (15 atoms): 9 s (36 k-points) and 12 s (150 k-points) on 4 vCPUs.", "Our DFT code, r²SCAN DFPT Γ-point phonons, permittivity and Born charges with their ground state (15 atoms, 60 k-points, further k-points of its own for the field's response): 45 s on 16 vCPUs (AMD EPYC).", "pydefect, finite-size charge corrections: 2 s on 4 vCPUs (Intel Xeon)."]}}